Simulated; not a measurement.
{"formula": "La3RhAl3Ge2", "space_group": "P-62m", "property": "relaxed structure and formation energy", "method": {"name": "r²SCAN", "program": "dft", "known_error": "On alloys and other crystals with few anions or none in our tests, it missed measured formation enthalpies by 0.05 eV per atom and volumes by 1.5% on average. Its competing phases and elements may have used any of our builds. Put on one zero, their energies agreed within 0.13 meV per atom in nine of ten, but about one magnetic run in fifty ended in another state."}, "notes": ["A learned potential took the relaxation's first steps, and DFT finished it. No distortion of lower symmetry was looked for, except any that an order of spins or orbitals brings, so the crystal may be unstable against one.", "The hull is built from a list of measured and predicted phases of these elements, in the same method. Most of those were relaxed by a learned potential and then loosely by DFT, which in a few left the potential's cell as it was.", "In our tests the cohesive energies of 22 transition metals missed by 0.4 eV per atom on average, and a compound carries its elements' errors in proportion.", "The states at the Fermi level are averaged over about 0.1 eV.", "The formation energy is relative to double hcp La, fcc Rh, fcc Al and diamond Ge.", "Our list of phases has no other structure of this formula, so none was compared."], "values": {"formation_energy_eV_per_atom": -0.846, "energy_above_hull_meV_per_atom": 55, "cohesive_energy_eV_per_atom": 4.82, "band_gap_eV": 0.0, "states_at_fermi_level_per_eV_per_atom": 0.3, "unenhanced_sommerfeld_coefficient_mJ_per_K2_per_mol_of_atoms": 0.71, "density_g_per_cm3": 6.1, "volume_Å3_per_atom": 22.56, "magnetic_order": "none", "dimensions_of_bonding": 3, "is_polar": false, "nearest_neighbours_Å": {"Rh–Al": 2.72, "Al–Ge": 2.94, "La–Rh": 2.99}, "neighbours": {"La": "1 Rh at 2.99 Å, 4 Ge at 3.12 Å, 6 Al (4 at 3.40 and 2 at 3.49 Å) and 4 La at 3.82 Å", "Rh": "6 Al at 2.72 Å and 3 La at 2.99 Å", "Al": "2 Rh at 2.72 Å, 2 Al at 2.76 Å, 2 Ge at 2.94 Å and 6 La (4 at 3.40 and 2 at 3.49 Å)", "Ge": "3 Al at 2.94 Å and 6 La at 3.12 Å"}, "lowest_mixture_of_other_formulas": [{"formula": "La4Ge3", "space_group": "I-43d", "share_of_atoms": 0.389, "formation_energy_eV_per_atom": -0.974, "structure_is_by_analogy": true}, {"formula": "La2Rh3Al9", "space_group": "Cmcm", "share_of_atoms": 0.389, "formation_energy_eV_per_atom": -0.833, "structure_is_from": "the Materials Project"}, {"formula": "LaAlGe", "space_group": "I4_1md", "share_of_atoms": 0.167, "formation_energy_eV_per_atom": -0.803, "structure_is_from": "the Materials Project"}, {"formula": "RhAl", "space_group": "Pm-3m", "share_of_atoms": 0.056, "formation_energy_eV_per_atom": -1.167, "structure_is_from": "the Materials Project"}], "energy_above_that_mixture_meV_per_atom": 55}, "structure": {"cell": {"a": 7.295, "c": 4.405}, "sites": [["La", "3f", 0.4098, 0, 0], ["Rh", "1a", 0, 0, 0], ["Al", "3g", 0.7815, 0, 0.5], ["Ge", "2d", "1/3", "2/3", 0.5]], "relaxed_in": "r²SCAN", "before_relaxation": {"source": "a calculated one from the Alexandria database", "space_group": "P-62m", "cell": {"a": 7.299, "c": 4.403}, "sites": [["La", "3f", 0.4094, 0, 0], ["Rh", "1a", 0, 0, 0], ["Al", "3g", 0.7789, 0, 0.5], ["Ge", "2d", "1/3", "2/3", 0.5]]}}, "notes_on_the_results": {"notes": ["No lower state came from starting with parallel spins."]}, "run_times": {"relaxation_and_ground_state": ["The learned potential PET-MAD, first guess at the structure, which DFT may not use (9 atoms): 15 s on 4 vCPUs (AMD EPYC).", "r²SCAN single point, 5 runs (9 atoms): from 9 s (200 k-points, light settings) to 21 s (200 k-points, spin-polarised, light settings) on 4 vCPUs (AMD EPYC), summing to 80 s.", "r²SCAN relaxation (9 atoms, 225 k-points, 6 steps): 26 s on 4 vCPUs (AMD EPYC).", "r²SCAN single point with band energies (9 atoms, 324 k-points, bands at 116 k-points): 13 s on 16 vCPUs (AMD EPYC).", "Together these used 12 vCPU-minutes."]}}